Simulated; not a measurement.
{"formula": "AgAlSiSe4", "space_group": "I-4", "property": "point defect", "of": {"defect": "P on Si's site"}, "method": {"name": "r²SCAN+rVV10 supercell at one k-point, searched from several starting structures in PBEsol, corrected for its size, and set against HSE06's band edges", "program": "VASP 6.6.1, with our DFT code for the band edges and the permittivity, and pydefect 0.10.1 for the correction"}, "notes": ["Charges from +1 to −1 were calculated, in a supercell of 56 atoms whose images lie 11.5 Å apart. There, at one mean-value k-point, away from Γ, VASP relaxed nine defect structures with PBEsol, and then, with r²SCAN+rVV10, the best at each charge that the defect held. A relaxation stops, often at its first step in the second functional, once it is predicted to gain under 4 meV more in the first or 8 meV in the second, and that gain is counted. One that runs out of steps may have up to 50 meV left. The size correction (after Kumagai and Oba) uses a static permittivity of 8.5 to 8.7 by axis.", "The remaining notes are on the crystal's structure and ground state.", "r²SCAN+rVV10 puts Cu's and Ag's filled d levels too high, so such a compound's gap is typically 0.6 to 1.1 eV too narrow, and can close."], "caution": "Some of these results are doubtful; see the notes after them.", "values": {"host_band_gap_eV": 2.94, "stable_charges": [1, 0, -1], "transition_levels": [{"charges": "+1/0", "above_valence_band_eV": 1.56, "below_conduction_band_eV": 1.38}, {"charges": "0/-1", "above_valence_band_eV": 1.85, "below_conduction_band_eV": 1.09}], "formation_energy_with_fermi_level_at_valence_band_top_eV": {"+1": -0.27, "0": 1.29, "-1": 3.15}, "formation_energy_with_fermi_level_in_mid_gap_eV": 1.2, "growth_for_these_energies": {"favours_the_defect": "most", "chemical_potentials_from_elements_at_0_K_eV": {"P": -0.48, "Si": -1.53}, "in_equilibrium_with": ["solid AgAlSe₂ from the Materials Project", "solid AgAlP₂Se₆ from the Materials Project"]}, "unpaired_electrons": {"+1": 0, "0": 1, "-1": 0}, "capture_of_a_carrier": {"charge_before": 0, "captures": "hole", "zero_phonon_line_eV": 1.56, "relaxation_energy_eV": 0.44, "mean_phonon_energy_meV": 25, "huang_rhys_factor": 17.5, "classical_barrier_to_nonradiative_capture_eV": 0.73, "emission_peak_if_radiative_eV": 1.12, "emission_width_at_300_K_eV": 0.37}}, "structure": {"cell": {"a": 5.766, "c": 10.184}, "sites": [["Ag", "2a", 0, 0, 0], ["Al", "2c", 0, 0.5, 0.25], ["Si", "2b", 0, 0, 0.5], ["Se", "8g", 0.2166, 0.2304, 0.6354]], "relaxed_in": "r²SCAN+rVV10", "starting_structure": "a guess, made by putting other elements into a structure that a learned potential had relaxed, and scaling its cell"}, "ground_state": {"method": "r²SCAN+rVV10", "program": "our DFT code", "energy_above_hull_meV_per_atom": 0, "magnetic_order": "none"}, "notes_on_the_results": {"notes": ["Aligned by the mean electrostatic potential, HSE06's valence-band top lies 0.40 eV below r²SCAN+rVV10's, and its conduction-band bottom 0.19 eV above r²SCAN+rVV10's, whose gap is 2.34 eV with the supercell's settings. Unless it is said below, a deep level stays put while those edges move, so its depth changes by that edge's shift.", "At a charge of +1, it has 4 Se at 2.26 Å, where Si had 4 Se at 2.29 Å. At a charge of 0, with one unpaired electron and 76% of the atoms' spin on three Se and one P, it has 4 Se at 2.32 to 2.41 Å, where Si had 4 Se at 2.29 Å. At a charge of −1, it has 4 Se at 2.35 to 2.66 Å, where Si had 4 Se at 2.29 Å.", "At a charge of 0 the defect can capture a hole from the valence-band top, which frees 1.56 eV. The atoms then move, by 3.3 amu^½ Å in mass-weighted distance, and give 0.44 eV to phonons, so the emission peaks at 1.12 eV. Of that relaxation, 0.04 eV is the correction for the cell's size, mostly for the ions' polarisation beyond it. The motion and its forces are only those within the cell. By the forces that set off that motion, the phonons' mean energy is 25 meV, and so the Huang–Rhys factor is 18. That makes the band 0.24 eV wide at half its height in the cold, and 0.37 eV at 300 K. The two states' parabolas cross 0.73 eV up, which is the classical barrier to capture without light. Any error in HSE06's gap passes into these energies. Stiff modes rule the phonons' mean energy, so the Huang–Rhys factor is a lower bound. In our tests in GaN, this method's emission peaks were 0.15 to 0.9 eV too low.", "With the Fermi level less than 0.27 eV above the valence-band top its energy is below zero, so it would form until it had pushed the Fermi level back.", "Only the nearest neighbours are listed, so longer bonds may be left out. HSE06 often makes so wide a gap too narrow, by a few tenths of an eV or, in the widest, by over 2 eV, so levels may lie further from one edge or both than is given, and one just inside the true gap may be missed. The edges' error also passes into the formation energies of charged states, and of those with a shallow or localised carrier."], "on_the_method": {"known_error": "Twenty donors' levels were 0.15 eV from measured ones on average, but the seven deeper than 0.1 eV were 0.4 off and the worst 1.4; formation energies were 0.5 eV off for Schottky and Frenkel pairs, nearly all in halides, and a like calculation of neutral oxygen vacancies was 0.8 eV off."}}, "run_times": {"this_property": ["Our DFT code, r²SCAN single point, 2 runs (7 atoms): 13 s (245 k-points) and 14 s (4×4×4 k-mesh) on 4 vCPUs (AMD EPYC).", "Our DFT code, r²SCAN single point with band energies, 2 runs (7 atoms, 4×4×4 k-mesh): 12 s (bands at 19 k-points) and 20 s (bands at 63 k-points) on 4 vCPUs (AMD EPYC).", "Our DFT code, HSE06 single point with band energies (7 atoms, 4×4×4 k-mesh, bands at 4 k-points): 25 s on 16 vCPUs (AMD EPYC).", "Our DFT code, r²SCAN single point with band energies (7 atoms, 5×5×5 k-mesh, bands at 4 k-points): 6 s on 4 vCPUs (AMD EPYC).", "Our DFT code, r²SCAN DFPT Γ-point phonons, permittivity and Born charges with their ground state (7 atoms, 5×5×5 k-mesh, further k-points of its own for the field's response): 29 s on 16 vCPUs (Intel Xeon).", "pydefect, finite-size charge corrections, 10 runs: 2 s each on 4 vCPUs (Intel Xeon), summing to 20 s.", "Its runs, timed or not, include those on the perfect crystal, and any on an element, but not those behind its hull of competing phases."]}}